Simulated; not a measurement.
{"formula": "Ba2MnNbO6", "space_group": "I4/mmm", "property": "effective masses", "method": {"name": "r²SCAN+U without spin–orbit coupling or phonons, as the bare bands' conductivity masses, averaged over each edge's carriers at 300 K", "program": "The DFT code and BoltzTraP2 26.3.1", "known_error": "We have no test on magnets, whose masses depend strongly on the functional and the U."}, "notes": ["A carrier's mass is the harmonic mean over directions.", "The distance to the next band is the least at one k-point, among the states within 0.1 eV of the edge.", "The moments are held in their order, which a real crystal may have lost at 300 K. Another order, even of nearly the same energy, can halve or double a heavy mass.", "Values are capped at 50 mₑ. A heavier mass is only rough, and the interpolation's noise can make it far too light.", "These masses can depend strongly on the U, and with the same U two codes differed by a quarter in one of our tests. Real carriers in such a crystal may hop as small polarons, which are left out.", "The remaining notes are on the crystal's structure and ground state.", "In our tests on oxides, the gap in r²SCAN with a U missed measured ones by 0.5 eV on average, and was about as often too wide as too narrow.", "r²SCAN+U can choose the wrong magnetic order, or give one to a crystal that really has none.", "With a U, an order of the d orbitals can distort a crystal far more than it really does."], "caution": "Some of these results are doubtful; see the notes after them.", "values": {"electron_mass_mₑ": 0.52, "electron_masses_by_direction_mₑ": {"in the ab plane": 0.35, "along c": "over 50"}, "electron_density_of_states_mass_mₑ": 2.1, "effective_density_of_conduction_states_at_300_K_per_cm3": 7.5e+19, "distance_to_the_next_conduction_band_of_its_spin_eV": 1.21, "hole_mass_mₑ": 0.77, "hole_masses_by_direction_mₑ": {"in the ab plane": 2.2, "along c": 0.33}, "hole_density_of_states_mass_mₑ": 1.9, "effective_density_of_valence_states_at_300_K_per_cm3": 6.4e+19, "distance_to_the_next_valence_band_of_its_spin_eV": 1.03}, "structure": {"cell": {"a": 5.599, "c": 8.59}, "sites": [["Ba", "4d", 0, 0.5, 0.25], ["Mn", "2a", 0, 0, 0], ["Nb", "2b", 0, 0, 0.5], ["O", "4e", 0, 0, 0.2709], ["O", "8h", 0.2457, 0.2457, 0]], "relaxed_in": "r²SCAN+U (U = 1.7 eV on Mn)", "starting_structure": "a calculated one from the Materials Project"}, "ground_state": {"method": "r²SCAN+U", "program": "dft", "energy_above_hull_meV_per_atom": 1, "magnetic_order": "antiferromagnetic"}, "notes_on_the_results": {"notes": ["Electrons: 0.35 mₑ in the ab plane and 1000 along c, with a harmonic mean of 0.52. Their density-of-states mass, with all bands and valleys, is 2.08 mₑ. At the edge's own wavevector, the next band of its spin lies 1.32 eV higher. Among the states within 0.1 eV of the edge, that vertical distance falls to about 1.21 eV.", "The gap of these bands, 0.99 eV, is well under HSE06's, 2.47, but HSE06 can overstate the gaps of such compounds, so either may be the nearer.", "The magnetic cell is twice as large as the crystal's primitive cell. That folds the bands, so the next band can be the same one, brought from another wavevector.", "The remaining notes are on the crystal's structure and ground state.", "The crystal's relaxation began in space group Fm-3m with 10 atoms in the primitive cell, and didn't keep that symmetry."]}, "run_times": {"this_property": ["r²SCAN+U single point with band energies, 5 runs (20 atoms, 192 k-points, spin-polarised): from 58 s (bands at 106 k-points) to 2.3 min (bands at 320 k-points) on 16 vCPUs (Intel Xeon), summing to 7.8 min.", "BoltzTraP2, band interpolation and Boltzmann transport (20 atoms, 4 bands, 625 irreducible k-points): 8 s on 4 vCPUs (AMD EPYC).", "Together these used 2.1 vCPU-hours."]}}